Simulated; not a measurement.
{"material": "WNi4", "structure_type": "space group I4/m", "space_group": "I4/m (87)", "method": "Plane-wave PAW DFT, on a perfect, fully ordered crystal. r²SCAN, PBEsol and RPBE each relaxed it at 0 K within its space group, and searched its primitive cell for a lower electronic or magnetic state. Each keeps its own lattice. The main method is r²SCAN, whose lattice and moments any further method takes, with no such search. Spin–orbit coupling is left out unless it's named. The linearised Boltzmann equation was solved with harmonic phonons and their couplings from density-functional perturbation theory. It leaves out thermal expansion, anharmonicity, defects, and scattering by other electrons or by spins. A mean resistivity is that of the mean conductivity. A mean free path is the Fermi surface's ρλ over the resistivity, unless it's weighted by the current.", "lab_check": "This method missed its lab check. At room temperature the main method differed from the measured phonon-limited resistivities of 10 compounds by a factor of 1.6 on average (7 too low). Studies of one compound can differ by 70%. It differed from 16 less certain values, most of which include defects' resistance, by a factor of 1.9 on average (15 too low).", "conventional_cell_by_method": {"r²SCAN": {"a_A": 5.6816, "c_A": 3.5169}, "PBEsol": {"a_A": 5.6656, "c_A": 3.5124}, "RPBE": {"a_A": 5.7874, "c_A": 3.5836}}, "primitive_cell_in_r²SCAN": {"vectors_A": [[-2.8408, 2.8408, 1.7585], [2.8408, -2.8408, 1.7585], [2.8408, 2.8408, -1.7585]], "fractional_sites": [["W", 0.0, 0.0, 0.0], ["Ni", 0.4006, 0.1989, 0.5995], ["Ni", 0.5994, 0.8011, 0.4005], ["Ni", 0.1989, 0.5994, 0.7984], ["Ni", 0.8011, 0.4006, 0.2016]]}, "by_method": {"r²SCAN": {"resistivity_uohm_cm": {"295 K": {"along a": 32.5, "along c": 18.4, "mean": 25.9}, "373 K": {"along a": 41.7, "along c": 24.0, "mean": 33.5}, "673 K": {"along a": 74.0, "along c": 45.2, "mean": 61.0}}, "at_295_K": {"mean_free_path_nm": {"along a": 4.57, "along c": 4.81}, "current_weighted_mean_free_path_nm": {"along a": 5.22, "along c": 5.4}}, "on_the_0_K_Fermi_surface": {"electron_phonon_coupling": 0.226, "transport_coupling": {"along a": 0.275, "along c": 0.281}, "log_mean_phonon_meV": 21.6, "squared_plasma_energy_eV2": {"along a": 8.47, "along c": 15.9}}}, "PBEsol": {"resistivity_uohm_cm": {"295 K": {"along a": 31.8, "along c": 19.1, "mean": 26.0}, "373 K": {"along a": 40.9, "along c": 25.0, "mean": 33.8}, "673 K": {"along a": 72.8, "along c": 46.7, "mean": 61.3}}, "at_295_K": {"mean_free_path_nm": {"along a": 4.43, "along c": 4.7}, "current_weighted_mean_free_path_nm": {"along a": 5.08, "along c": 5.25}}, "on_the_0_K_Fermi_surface": {"electron_phonon_coupling": 0.214, "transport_coupling": {"along a": 0.256, "along c": 0.264}, "log_mean_phonon_meV": 21.9, "squared_plasma_energy_eV2": {"along a": 8.39, "along c": 15.0}}}, "RPBE": {"resistivity_uohm_cm": {"295 K": {"along a": 35.7, "along c": 21.2, "mean": 29.1}, "373 K": {"along a": 45.7, "along c": 27.7, "mean": 37.5}, "673 K": {"along a": 80.7, "along c": 51.5, "mean": 67.9}}, "at_295_K": {"mean_free_path_nm": {"along a": 4.19, "along c": 4.37}, "current_weighted_mean_free_path_nm": {"along a": 4.79, "along c": 4.88}}, "on_the_0_K_Fermi_surface": {"electron_phonon_coupling": 0.223, "transport_coupling": {"along a": 0.271, "along c": 0.278}, "log_mean_phonon_meV": 20.3, "squared_plasma_energy_eV2": {"along a": 7.63, "along c": 13.8}}}, "r²SCAN with spin–orbit coupling": {"resistivity_uohm_cm": {"295 K": {"along a": 36.7, "along c": 19.3, "mean": 28.2}, "373 K": {"along a": 47.0, "along c": 25.1, "mean": 36.4}, "673 K": {"along a": 82.2, "along c": 47.0, "mean": 65.8}}, "at_295_K": {"mean_free_path_nm": {"along a": 4.32, "along c": 4.59}, "current_weighted_mean_free_path_nm": {"along a": 4.97, "along c": 5.15}}, "on_the_0_K_Fermi_surface": {"electron_phonon_coupling": 0.235, "transport_coupling": {"along a": 0.286, "along c": 0.287}, "log_mean_phonon_meV": 21.6, "squared_plasma_energy_eV2": {"along a": 7.62, "along c": 15.2}}}}, "mean_resistivity_at_295_K": {"range_across_methods_as_percent_of_their_mean": 12.0, "over_copper's_in_the_same_functional": {"r²SCAN": 15.6, "PBEsol": 16.0, "RPBE": 15.6, "r²SCAN with spin–orbit coupling": 17.0}}, "convergence_in_r²SCAN_at_295_K": {"meshes": {"electrons": [20, 20, 20], "phonons": [5, 5, 5], "scattering": [20, 20, 20]}, "compared_with": "only a scattering mesh of half the divisions", "largest_change_of_the_resistivity_along_an_axis_percent": 0.2}, "run_times": ["r²SCAN relaxation of the crystal, with a search for lower electronic states, in the DFT code (5 atoms): 337 s on 32 vCPUs (AMD EPYC).", "PBEsol relaxation of the crystal, with a search for lower electronic states, in the DFT code (5 atoms): 444 s on 32 vCPUs (Intel Xeon).", "RPBE relaxation of the crystal, with a search for lower electronic states, in the DFT code (5 atoms): 400 s on 32 vCPUs (AMD EPYC).", "r²SCAN phonons and phonon-limited resistivity, in the DFT code, 2 runs (5 atoms): 6,008 to 9,967 s each on 32 vCPUs (AMD EPYC, Intel Xeon).", "PBEsol phonons and phonon-limited resistivity, in the DFT code, 2 runs (5 atoms): 4,546 to 8,069 s each on 32 vCPUs (Intel Xeon).", "RPBE phonons and phonon-limited resistivity, in the DFT code, 2 runs (5 atoms): 3,635 to 3,660 s each on 32 vCPUs (AMD EPYC 9755, Intel Xeon).", "phonons and phonon-limited resistivity in the DFT code, with no result as it passed its time limit, 2 runs: 43,204 s each on 32 vCPUs (Intel Xeon).", "r²SCAN with spin–orbit coupling phonons and phonon-limited resistivity, in the DFT code, 2 runs (5 atoms): 1,174 to 2,595 s each on one H100."]}